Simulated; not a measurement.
{"formula": "RaSrAl4O8", "space_group": "Imm2", "property": "spin–orbit splittings at the band edges", "method": {"name": "r²SCAN with spin–orbit coupling", "program": "dft", "known_error": "In our tests on 11 semiconductors with no atom heavier than tellurium, r²SCAN's split-off energies were typically 5% under the measured ones (in Carrier and Wei, arXiv:cond-mat/0403409), while its gaps are usually too narrow, and its spin splittings have had only one test against measurement (Sakano et al., arXiv:1205.3005)."}, "notes": ["The bands, and so the gap, were made self-consistent with spin–orbit coupling, with no atom moved.", "Coordinates of k are in the reciprocal axes of the conventional cell.", "The remaining notes are on the crystal's structure and ground state.", "Nearly all the compounds of Ra from which the hull is built are copies of like elements' compounds, so a missing competing phase is likelier than usual.", "The gap in r²SCAN is typically 20 to 30% too narrow, by our tests."], "structure": {"cell": {"a": 8.423, "b": 9.19, "c": 5.089}, "sites": [["Ra", "2a", 0, 0, 0], ["Sr", "2b", 0, 0.5, 0.4458], ["Al", "8e", 0.2013, 0.3327, 0.9634], ["O", "4c", 0.2173, 0, 0.5655], ["O", "4d", 0, 0.329, 0.05], ["O", "8e", 0.2141, 0.3194, 0.6187]], "relaxed_in": "r²SCAN", "starting_structure": "a guess, made by putting other elements into another crystal's structure, with its cell estimated from like compounds, by learned potentials and a fit to DFT's volumes"}, "values": {"r²SCAN_gap_without_the_coupling_eV": 5.0, "r²SCAN_gap_with_the_coupling_eV": 5.0, "valence_top_at": "near k = (0, 0.06, 0.48)", "conduction_bottom_at": "Γ", "valence_spin_splitting_meV": 1, "conduction_spin_splitting_meV": 0, "conduction_spin_splitting_coefficient_α_eV_Å": "under 0.05"}, "ground_state": {"method": "r²SCAN", "program": "dft", "energy_above_hull_meV_per_atom": 0, "magnetic_order": "none"}, "notes_on_the_results": {"notes": ["Without the coupling, neither edge is a threefold level that lies clear of the other bands, so no split-off energy is given.", "Spins at the valence edge: the band's two branches lie 1.4 meV apart. The edge is a valley away from the k-points at which time reversal makes them meet, so it has no linear coefficient.", "Spins at the conduction edge: the band's two branches lie within 1 meV of each other. Near Γ they have no splitting that is linear in k, or one with a coefficient under 0.05 eV Å. The fit gives about 0.045, which is too small to be resolved here."]}, "run_times": {"this_property": ["r²SCAN+SOC single point with band energies (14 atoms, 45 k-points, with a search for the band edges over many further k-points): 75 s on 16 vCPUs (AMD EPYC)."]}}